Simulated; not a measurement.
{"material": "ZrOs₂ on GaN(000-1)", "family": "contacts to nitride semiconductors", "design": {"semiconductor": "GaN", "face": "(000-1)", "contact": "ZrOs2"}, "name": "ZrOs₂ on GaN(000-1)", "semiconductor": "GaN", "semiconductor_face": "(000-1)", "contact": "ZrOs2", "contact_structure": "relaxed from COD 1539255", "contact_space_group": "P6_3/mmc", "spin": "none, so any magnetic order is left out", "terminating_element": null, "segregated_element": null, "method": "Periodic cells of alternating semiconductor and contact, each with two interfaces and its own orientation of the contact, which takes the strain. The learned potential PET-MAD chose each cell's endings and arrangement. Our DFT code then relaxed all but the semiconductor's middle in r²SCAN (PAW, 480 eV). A barrier joins r²SCAN's Fermi level to the bulk's HSE06 band edges through the electrostatic potential in that middle, with spin–orbit coupling in the valence edge. It is the named face's, and the interface energy is the mean of that face's and the opposite one's. The interface energy is against the bulk semiconductor and the strained contact, whose strain energy is the learned potential's, at the chemical potentials given, which are in the middle of any range that is left free, and against the pure element for any added atoms. That with no reservoir has each cell at the potentials that favour it least, of those that the two crystals allow. A relaxation has settled once its forces are under 0.12 eV/Å and the next step promises under 0.03 eV, or once they are under 0.35 eV/Å and two steps have gained under 0.03 eV.", "check_against_measurements": {"summary": "This method failed its comparison with measurements on such contacts. Against published electron barriers of 13 contacts on GaN and AlN, it was 1.16 eV off (root mean square), though studies of n-type and p-type layers differ by more than that among themselves. Within one study, the difference between two contacts was 1.00 eV off, which is worse than the 0.42 eV of predicting none. AlGaN₂, BN, most compounds and interface energies are unchecked. That comparison came before the search was made to favour stoichiometric faces, and a rerun of most of its cases was still worse than predicting none. The calculated gaps of GaN and AlN are 3.15 and 5.61 eV, against a measured 3.43 (Liu et al., MRS Proceedings) and 6.02 (Physical Review B 82, 075208, 2010). So these values are this method's, and aren't known to be a real contact's.", "properties": {}}, "notes": ["on this polar face the barrier is rough, as the potential's slope in the semiconductor's middle is followed in a straight line to the face", "every interface is clean and at 0 K; the search lets the outer 3 to 4 Å of each crystal mix, which for a reactive metal can take up most or all of the contact, as that may be only 11 Å thick", "the search is short and can miss the lowest arrangement, and the barriers have no image lowering or band bending", "the k-mesh is shifted to leave out the zone's centre, so states at a band's very edge aren't sampled; a negative barrier means that the Fermi level lies in the band, and its size is rough", "VASP supplied the band edges' small steps from the k-mesh to the true extrema, and the spin–orbit shift", "in choosing the cells, any more or less N than a stoichiometric face has was priced at whichever end of the semiconductor's range of chemical potentials favours it least", "the search could add or remove outer atoms, so the element that meets the contact needn't be the one that usually ends this face"], "caution": "Some of these results are doubtful; see the notes after them.", "electron_barrier_eV": 1.22, "hole_barrier_eV": 1.93, "hse06_band_gap_eV": 3.15, "interface_energy_J_per_m2": -0.62, "interface_energy_with_no_reservoir_J_per_m2": 0.76, "values_are": "means over the cells", "cells_without_a_result": 0, "barrier_standard_error_eV": 0.27, "barrier_standard_error_is": "from the 0.27 eV by which such a contact's cells usually scatter", "chemical_potentials_against_the_elements_eV": {"Ga": -0.65, "N": -0.65, "Zr": -0.65, "Os": -0.32}, "cells": [{"contact_face": "(0001)", "contact_strains_percent": [6.2, 6.2], "area_angstrom2": 26.4, "formula": "Ga24N28Os16Zr11", "electron_barrier_eV": 1.22, "hole_barrier_eV": 1.93, "interface_energy_J_per_m2": -0.62, "rough_electron_barrier_at_the_opposite_face_eV": 0.72, "k_mesh": [6, 6, 1], "largest_force_eV_per_angstrom": 0.095, "relaxation_settled": true, "thickest_mixed_layer_angstrom": 0.3, "contact_atoms": 27, "contact_atoms_over_3.6_angstrom_from_the_semiconductors": 15, "structure_from_the_learned_potential": {"lattice_angstrom": [[4.783, 2.761, 0.0], [-4.783, 2.761, 0.0], [-0.019, -1.757, 40.317]], "species": ["Os", "Os", "Os", "Zr", "Zr", "Zr", "N", "N", "N", "Ga", "Ga", "Ga", "N", "N", "N", "Ga", "Ga", "Ga", "N", "N", "N", "Ga", "Ga", "Ga", "N", "N", "N", "Ga", "Ga", "Ga", "N", "N", "N", "Ga", "Ga", "Ga", "N", "N", "N", "Ga", "Ga", "Ga", "N", "N", "N", "Ga", "Ga", "Ga", "N", "N", "N", "Ga", "Ga", "Ga", "N", "N", "N", "Zr", "Os", "N", "Zr", "Os", "Os", "Os", "Zr", "Os", "Zr", "Os", "Os", "Os", "Zr", "Os", "Zr", "Os", "Os", "Os", "Zr", "Os", "Zr"], "cartesian_positions_angstrom": [[0.895, 4.131, -13.272], [0.757, 1.478, -13.271], [3.126, 2.689, -13.269], [-1.593, 2.76, -11.395], [0.001, 0.0, -10.935], [1.596, 2.76, -10.794], [-0.13, 3.633, -10.028], [-1.568, 1.056, -10.026], [-3.08, 3.59, -10.027], [-1.582, 0.953, -8.077], [-0.037, 3.67, -8.079], [-3.162, 3.65, -8.078], [1.594, 2.758, -7.514], [4.783, 2.757, -7.481], [-1.594, 2.758, -7.417], [-1.592, 2.76, -5.473], [0.001, -0.0, -5.504], [1.595, 2.76, -5.518], [-3.192, 3.685, -4.881], [3.185, 3.673, -4.881], [0.008, 3.682, -4.881], [-3.188, 3.682, -2.917], [3.188, 3.682, -2.917], [0.0, 3.682, -2.917], [-1.594, 2.761, -2.277], [0.0, 0.0, -2.277], [1.594, 2.761, -2.277], [-1.594, 2.761, -0.32], [0.0, 0.0, -0.32], [1.594, 2.761, -0.32], [-3.188, 3.682, 0.32], [3.188, 3.682, 0.32], [0.0, 3.682, 0.32], [-3.188, 3.682, 2.277], [3.188, 3.682, 2.277], [0.0, 3.682, 2.277], [-1.594, 2.761, 2.917], [0.0, 0.0, 2.917], [1.594, 2.761, 2.917], [-1.593, 2.759, 4.866], [-0.005, 0.005, 4.863], [1.601, 2.766, 4.864], [-3.19, 3.683, 5.499], [3.189, 3.684, 5.531], [0.002, 3.684, 5.501], [1.587, 0.923, 7.436], [0.007, 3.689, 7.439], [3.191, 3.683, 7.492], [-1.596, 2.791, 8.086], [1.58, 2.748, 8.101], [-4.767, 2.754, 8.111], [-1.588, 2.832, 10.016], [1.564, 2.735, 10.044], [-4.756, 2.744, 10.064], [-1.596, 0.948, 10.516], [0.016, 3.675, 10.739], [-3.198, 3.663, 10.803], [-1.866, 1.183, 12.573], [0.132, 3.621, 12.894], [3.286, 1.99, 12.911], [1.41, 1.155, 13.01], [3.884, 2.341, 14.832], [-0.81, 2.27, 15.02], [1.581, 3.906, 15.064], [1.651, 1.012, 16.305], [0.0, 3.769, 17.043], [-1.537, 0.952, 17.459], [-3.952, 2.494, 19.008], [-1.729, 3.766, 19.007], [0.833, 2.313, 19.001], [-1.616, 1.02, 20.502], [-0.021, 3.778, 21.026], [1.577, 1.018, 21.552], [3.916, 2.493, 23.041], [1.684, 3.776, 23.045], [-0.871, 2.304, 23.045], [1.58, 1.018, 24.595], [-0.015, 3.778, 25.028], [-1.61, 1.016, 25.67]]}, "structure_relaxed_in_r2scan": {"lattice_angstrom": [[4.783, 2.761, 0.0], [-4.783, 2.761, 0.0], [-0.017, -1.716, 40.282]], "species": ["Os", "Os", "Os", "Zr", "Zr", "Zr", "N", "N", "N", "Ga", "Ga", "Ga", "N", "N", "N", "Ga", "Ga", "Ga", "N", "N", "N", "Ga", "Ga", "Ga", "N", "N", "N", "Ga", "Ga", "Ga", "N", "N", "N", "Ga", "Ga", "Ga", "N", "N", "N", "Ga", "Ga", "Ga", "N", "N", "N", "Ga", "Ga", "Ga", "N", "N", "N", "Ga", "Ga", "Ga", "N", "N", "N", "Zr", "Os", "N", "Zr", "Os", "Os", "Os", "Zr", "Os", "Zr", "Os", "Os", "Os", "Zr", "Os", "Zr", "Os", "Os", "Os", "Zr", "Os", "Zr"], "cartesian_positions_angstrom": [[0.916, 4.114, -13.261], [0.75, 1.493, -13.268], [3.132, 2.666, -13.271], [-1.597, 2.771, -11.447], [0.002, 0.006, -10.937], [1.593, 2.766, -10.756], [-0.134, 3.643, -10.03], [-1.563, 1.059, -10.033], [-3.084, 3.589, -10.03], [-1.579, 0.96, -8.102], [-0.042, 3.676, -8.101], [-3.162, 3.65, -8.1], [1.595, 2.762, -7.505], [4.783, 2.762, -7.47], [-1.594, 2.762, -7.412], [-1.594, 2.761, -5.481], [-0.0, 0.0, -5.513], [1.594, 2.762, -5.53], [-3.193, 3.688, -4.872], [3.186, 3.675, -4.872], [0.007, 3.683, -4.872], [-3.188, 3.682, -2.917], [3.188, 3.682, -2.917], [0.0, 3.682, -2.917], [-1.594, 2.761, -2.277], [0.0, 0.0, -2.277], [1.594, 2.761, -2.277], [-1.594, 2.761, -0.32], [0.0, 0.0, -0.32], [1.594, 2.761, -0.32], [-3.188, 3.682, 0.32], [3.188, 3.682, 0.32], [0.0, 3.682, 0.32], [-3.188, 3.682, 2.277], [3.188, 3.682, 2.277], [0.0, 3.682, 2.277], [-1.594, 2.761, 2.917], [0.0, 0.0, 2.917], [1.594, 2.761, 2.917], [-1.598, 2.751, 4.875], [-0.01, -0.005, 4.873], [1.593, 2.758, 4.874], [-3.196, 3.674, 5.493], [3.183, 3.675, 5.523], [-0.004, 3.675, 5.5], [1.578, 0.909, 7.443], [-0.006, 3.672, 7.454], [3.178, 3.665, 7.496], [-1.61, 2.769, 8.082], [1.573, 2.733, 8.095], [-4.778, 2.742, 8.1], [-1.614, 2.805, 10.029], [1.542, 2.712, 10.066], [-4.779, 2.722, 10.072], [-1.614, 0.925, 10.535], [-0.012, 3.652, 10.713], [-3.224, 3.64, 10.809], [-1.872, 1.166, 12.599], [0.166, 3.597, 12.9], [3.298, 1.947, 12.917], [1.415, 1.141, 13.043], [3.901, 2.357, 14.819], [-0.675, 2.226, 15.048], [1.602, 3.909, 15.072], [1.679, 1.011, 16.294], [0.061, 3.851, 17.043], [-1.508, 1.041, 17.478], [-3.926, 2.529, 19.017], [-1.652, 3.81, 18.974], [0.884, 2.32, 19.002], [-1.68, 1.093, 20.502], [-0.11, 3.855, 21.018], [1.539, 1.076, 21.556], [3.94, 2.508, 23.032], [1.715, 3.812, 23.009], [-0.835, 2.352, 23.026], [1.608, 1.04, 24.574], [0.028, 3.803, 25.032], [-1.605, 1.042, 25.645]]}}], "notes_on_the_results": {"notes": ["in cell 1 the two interfaces together hold much more N than the semiconductor's formula gives, as the search could add and remove atoms; a real contact with less N to draw on could have another barrier", "a negative interface energy may mean that the two crystals gain by reacting, or may come from where a free chemical potential was put in its range. The barrier is that of the arrangements found, and another search could give a different one", "the search could add or remove atoms at the chemical potentials given, as if from a reservoir, and the interface energy includes what that gained; had the two crystals been their only source, with pure elements left over, the same cells would give 0.76 J/m², or less if those elements reacted in turn"]}, "run_times": ["structure search with the learned potential PET-MAD, 2 runs (79 to 196 atoms): 509 to 757 s each on 16 vCPUs (AMD EPYC, Intel Xeon).", "r²SCAN relaxation in our DFT code (79 atoms): 225 s on 16 vCPUs (AMD EPYC).", "r²SCAN single point in our DFT code (79 atoms): 725 s on 16 vCPUs (Intel Xeon)."]}